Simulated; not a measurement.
{"formula": "AgAuSn2", "space_group": "P2_1/m", "property": "relaxed structure and formation energy", "method": {"name": "r²SCAN", "program": "dft", "known_error": "On alloys and other crystals with few anions or none in our tests, it missed measured formation enthalpies by 0.05 eV per atom and volumes by 1.5% on average. Its competing phases and elements may have used any of our builds. Put on one zero, their energies agreed within 0.13 meV per atom in nine of ten, but about one magnetic run in fifty ended in another state."}, "notes": ["A learned potential took the relaxation's first steps, and DFT finished it. No distortion of lower symmetry was looked for, except any that an order of spins or orbitals brings, so the crystal may be unstable against one.", "The values with spin–orbit coupling rest on a further run, with no atom moved. All the others leave it out.", "The hull is built from a list of measured and predicted phases of these elements, in the same method. Most of those were relaxed by a learned potential and then loosely by DFT, which in a few left the potential's cell as it was.", "In our tests the cohesive energies of 22 transition metals missed by 0.4 eV per atom on average, and a compound carries its elements' errors in proportion.", "The states at the Fermi level are averaged over about 0.1 eV.", "A label such as Sn1 counts that element's sites, in the structure's order.", "The formation energy is relative to fcc Ag, fcc Au and grey Sn.", "Our list of phases has no other structure of this formula, so none was compared.", "r²SCAN puts grey tin, the reference for Sn, about 0.1 eV per atom too far below white tin, the metal (against the real difference in Mehl et al., arXiv:2010.07168). So a metal's formation energy can be about 0.1 eV too high for each Sn atom, as our fit to measured intermetallics also finds, with a wide scatter. That changes its energy above the hull only where elemental Sn is a competing phase."], "structure": {"cell": {"a": 5.528, "b": 4.325, "c": 8.098, "beta": 113.01}, "sites": [["Ag", "2e", 0.2187, 0.25, 0.3033], ["Au", "2e", 0.1525, 0.25, 0.8057], ["Sn", "2e", 0.709, 0.25, 0.9358], ["Sn", "2e", 0.7652, 0.25, 0.4181]], "relaxed_in": "r²SCAN", "before_relaxation": {"source": "a calculated one from the Alexandria database", "space_group": "P2_1/m", "cell": {"a": 5.729, "b": 4.446, "c": 7.615, "beta": 110.77}, "sites": [["Ag", "2e", 0.1772, 0.25, 0.2959], ["Au", "2e", 0.1722, 0.25, 0.7923], ["Sn", "2e", 0.709, 0.25, 0.9307], ["Sn", "2e", 0.7122, 0.25, 0.4218]]}}, "values": {"formation_energy_eV_per_atom": 0.018, "energy_above_hull_meV_per_atom": 90, "cohesive_energy_eV_per_atom": 3.18, "band_gap_eV": 0.0, "states_at_fermi_level_per_eV_per_atom": 0.38, "unenhanced_sommerfeld_coefficient_mJ_per_K2_per_mol_of_atoms": 0.91, "density_g_per_cm3": 10.11, "volume_Å3_per_atom": 22.28, "magnetic_order": "none", "formation_energy_with_spin_orbit_eV_per_atom": 0.017, "band_gap_with_spin_orbit_eV": 0.0, "states_at_fermi_level_with_spin_orbit_per_eV_per_atom": 0.39, "dimensions_of_bonding": 3, "is_polar": false, "nearest_neighbours_Å": {"Ag–Sn": 2.79, "Au–Sn": 2.84}, "neighbours": {"Ag": "7 Sn at 2.79 to 3.20 Å and 2 Au at 2.87 Å", "Au": "7 Sn at 2.84 to 3.03 Å and 2 Ag at 2.87 Å", "Sn1": "4 Au (1 at 2.84, 2 at 2.90 and 1 at 3.02 Å) and 3 Ag (2 at 3.03 and 1 at 3.20 Å)", "Sn2": "4 Ag (1 at 2.79, 1 at 3.00 and 2 at 3.10 Å), 3 Au (2 at 2.97 and 1 at 3.03 Å) and 2 Sn at 3.24 Å"}, "lowest_mixture_of_other_formulas": [{"formula": "Au2Sn3", "space_group": "Pnma", "share_of_atoms": 0.625, "formation_energy_eV_per_atom": -0.115, "structure_is_from": "our own calculations"}, {"formula": "Ag", "share_of_atoms": 0.25}, {"formula": "Sn", "share_of_atoms": 0.125}], "energy_above_that_mixture_meV_per_atom": 90}, "notes_on_the_results": {"notes": ["No lower state came from starting with parallel spins."]}, "run_times": {"relaxation_and_ground_state": ["The learned potential PET-MAD, first guess at the structure, which DFT may not use (8 atoms): 11 s on 4 vCPUs (AMD EPYC).", "r²SCAN single point, 4 runs (8 atoms): from 12 s (200 k-points, light settings) to 19 s (200 k-points, spin-polarised, light settings) on 4 vCPUs (AMD EPYC), summing to 63 s.", "r²SCAN single point (8 atoms, 490 k-points): 11 s on 16 vCPUs (AMD EPYC).", "r²SCAN relaxation, 2 runs (8 atoms): 23 s (240 k-points, 19 steps) and 29 s (490 k-points, 9 steps) on 16 vCPUs (AMD EPYC).", "r²SCAN single point with band energies (8 atoms, 240 k-points, bands at 344 k-points): 12 s on 16 vCPUs (AMD EPYC).", "r²SCAN single point with density of states (8 atoms, 96 k-points, 768-point k-mesh for the density of states): 14 s on 16 vCPUs (AMD EPYC).", "r²SCAN+SOC single point with density of states (8 atoms, 96 k-points, 768-point k-mesh for the density of states): 46 s on 16 vCPUs (AMD EPYC).", "Together these used 41 vCPU-minutes."]}}